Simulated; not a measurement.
{"defect": "a vacancy of Si", "place": "7.2 Å into the Si from interface 1, the upper (001) face of Si under SiO₂", "stack": "HfO₂/SiO₂ on Si(001)", "series": ["the vacancy at site 52 in a stack of HfO₂/SiO₂ on Si(001), and in stacks of the same bonding, by the channel's share of Ge", "the vacancy at site 52 in a stack of HfO₂/SiO₂ on Si(001), and in stacks of the same bonding, by the high-κ layer's share of Zr", "the Si vacancy in a stack of HfO₂/SiO₂ on Si(001), by its depth at interface 1, the upper (001) face of Si under SiO₂"], "model": "The clean cell has 289 atoms and is 10.9 × 10.9 Å in the plane. It repeats 16 Å of Si, 6 Å of amorphous SiO₂, 10 Å of amorphous HfO₂ and 6 Å of amorphous SiO₂, with no vacuum. The cell is a periodic stack of 16 Å of Si(001), at its own r²SCAN lattice in the plane, and 10 Å of amorphous HfO₂, of about 9.5 g/cm³, with 6 Å of amorphous SiO₂ between them on each side. The channel's two faces have 24 Si–O and 4 Si–H bonds, and 2 Si–Si between their own atoms. The film has just enough oxygen to close every shell. The learned potentials NEP89 and PET-MAD melted the film and cooled it over about 160 ps, with restraints that kept the faces' chosen bonds, the layers and a small dipole, and kept it from crystallising. It was chosen from several such quenches for a clean gap and a weak field in the channel, in r²SCAN. r²SCAN made and undid 24 defects in it, to let it settle, and relaxed its atoms and its period. A real interface has many local structures, and this is only one model.", "method": "Plane-wave PAW DFT in our DFT code, with waves that fade out about a cutoff of 510 eV and end at 561, the one k-point (¼, ¼, ¼) and 0.01 eV of Gaussian smearing. The meta-GGA r²SCAN and the screened hybrid HSE06 each relaxed all the atoms, at a fixed lattice. The learned potential PET-MAD, which knows no charge, relaxed 64 starts near this site and proposed 28 forms. Rough neutral single points, and then the relaxed states' orbitals, suggested which charges could be stable with the Fermi level between about -0.2 and 1.4 eV on HSE06's scale below. No charge past ±4 was tried, nor past ±2 in a cell that differs from the clean one only by an O atom or an added H. r²SCAN relaxed the likeliest forms, and some that were built by rule, with the charge +3, +2, +1, 0, −1, −2, −3 or −4. In each charge that it held, it also relaxed any new form among the lowest two that another learned potential found from those forms and 32 or more distortions. That search had two rounds, whose starts and forms are counted together, repeats included. The second had more and other distortions, and handed up to twice as many forms to r²SCAN. HSE06 relaxed the lowest of them and further starts, with the charge +2, +1, 0, −1, −2 or −3. Each charge's lowest state was then solved again, in every functional, with a free spin and a search for lower electronic states. A charge counts only if it stays at the defect. Its periodic images are removed by this study's own solution of Komsa and Pasquarello's model, with a Gaussian charge and a fitted dipole between layers of calculated permittivity, lined up at the far atoms. As a check, HSE06 relaxed each state again in a cell of twice the area, without that search. A layer's band edges are calculated apart, in the same functional on a k-mesh, and lined up by the potential at its inner atoms. They are the bulk material's, and lack a thin layer's confinement, though a monolayer's are those of the lone sheet. A crystal's have r²SCAN's shift from spin–orbit coupling, which nothing else has, and a glass's lie in the tails of its bands. No energy has vibrations or temperature.", "known_errors": "Against 10 measured levels of dangling bonds at Si and SiC under SiO₂, HSE06 was 0.58 eV off on average (28% of the gap). That failed our check, as it did no better between like cases than predicting no change. On Si its +1/0 levels were on average 0.31 eV too low (28%), and its 0/−1 levels 0.13 eV too high (12%). On SiC those of a C adatom over a second-layer C, which may not be the measured centre, were 2.01 eV too high (62%). Against 46 measured levels of main-group defects in bulk crystals, placed in the middle of such stacks' channels, HSE06 gave a value for 43, and was 0.13 eV off on average (7% of the gap). That missed our marks, but beat predicting no change between like cases. Against 24 measured levels of transition metals placed likewise, HSE06 was 0.18 eV off on average (13% of the gap). That passed our check. Against 9 measured levels in insulators, which are less surely assigned, HSE06 gave a value for 7, and was 0.54 eV off on average (8% of the insulator's calculated gap), mostly too low. That missed our marks, but beat predicting no change between like cases. Against 36 measured valence offsets at insulators, HSE06 was 0.73 eV off on average (36% of their size), mostly too low. That missed our marks, but beat predicting no change between like cases. HSE06's isotropic hyperfine couplings were a median of 22% from 9 measured ones. That missed our marks, but beat predicting no change between like cases. This stack's HSE06 barrier for holes from Si into amorphous SiO₂, as a mean over its interfaces, is 0.61 eV (14%) under the median of 4 laboratories' measurements. This stack's HSE06 barrier for holes from amorphous HfO₂ into amorphous SiO₂, as a mean over its interfaces, is 0.54 eV (53%) under the median of 2 laboratories' measurements. This stack's HSE06 barrier for electrons from the valence edge of Si into amorphous SiO₂, as a mean over its interfaces, is 0.63 eV (15%) under the median of 2 laboratories' measurements. A 4×4 k-mesh moved r²SCAN's formation energies of seven defects by up to 0.03 eV (about 1%) in a stack on Si that is 12 Å wide, and a Si vacancy's by 0.18 eV (about 5%) in one of 11 Å. The search for forms had one round unless the method says two, and it can miss a lower one, above all in a glass. After one round, a harder search put some charge over 0.1 eV lower in r²SCAN in 18 of 70 random defects, by 0.55 eV on average (19% of those formation energies) and up to 1.3. After two, a third round did so in 8 of 50 others, by 0.47 eV on average (23% of those formation energies) and up to 1.0. A state with fewer than two unpaired electrons had our DFT code's light search for lower electronic states, and its standard one lowered none of 180 such states. In 139 defects, VASP's r²SCAN levels on the same structures differed by 0.02 eV on average (0.8% of the first layer's HSE06 gap).", "notes": ["In r²SCAN charge +2 lies 0.14 eV lower, by its relaxation alone, once the defect has moved to a site nearby, which isn't counted here.", "In r²SCAN charge +1 lies 0.13 eV lower, by its relaxation alone, once the defect has moved to a site nearby, which isn't counted here.", "In r²SCAN charge 0 lies 0.10 eV lower, by its relaxation alone, once the defect has moved to a site nearby, which isn't counted here.", "In HSE06's charge −1 a neighbouring Si has moved into the vacant site and left its own, which makes another defect. So a level between such a charge and another joins two different defects.", "At a level outside the gap of Si, one of the two charges would in time give its carrier to those bands. It stays at the defect here, since this thin cell's gap is wider or its own atoms hold it.", "In r²SCAN charge 0 has another spin than in HSE06."], "conventions": "Edges, levels and orbitals count from each functional's own valence edge of Si, where that layer comes nearest to the defect. A formation energy has the Fermi level there, and exchanges atoms with Si. A solid element has its r²SCAN structure, a dense k-mesh, and no spin unless it's Cr, Mn, Fe, Co or Ni. Atoms keep their numbers in the clean stack. The near atoms' places count from the defect's centre, with z across the layers. Each is at its periodic image nearest that, so a bond may cross the cell's edge. An IAO charge is an atom's charge in our DFT code's intrinsic atomic orbitals. A distortion includes any shift of whole layers against each other, which so small a cell can exaggerate.", "the_site_in_the_clean_stack_in_HSE06": {"atoms": [{"atom": "Si52", "bonds_angstrom": ["Si 2.354", "Si 2.354", "Si 2.358", "Si 2.368"], "bond_angles_degrees": [108.7, 109.2, 109.2, 109.7, 110.0, 110.0], "iao_charge": 0.0}], "distances_between_its_neighbours_angstrom": [3.84, 3.84, 3.84, 3.86, 3.86, 3.87]}, "band_edges_eV": {"HSE06": {"Si": {"valence": 0.0, "conduction": 1.13}, "amorphous SiO₂": {"valence": -3.97, "conduction": 3.5}, "amorphous HfO₂": {"valence": -3.21, "conduction": 2.34}}, "HISS": {"Si": {"valence": 0.0, "conduction": 1.41}, "amorphous SiO₂": {"valence": -4.47, "conduction": 4.08}, "amorphous HfO₂": {"valence": -3.65, "conduction": 2.71}}, "TASK": {"Si": {"valence": 0.0, "conduction": 1.0}, "amorphous SiO₂": {"valence": -3.75, "conduction": 4.75}, "amorphous HfO₂": {"valence": -2.95, "conduction": 2.37}}, "r²SCAN": {"Si": {"valence": 0.0, "conduction": 0.76}, "amorphous SiO₂": {"valence": -3.37, "conduction": 2.99}, "amorphous HfO₂": {"valence": -2.69, "conduction": 1.76}}, "G₀W₀ from HSE06, in the bulk crystal, on HSE06's scale, with no like correction to the defect's levels": {"known_error": "G₀W₀'s edges aren't shown to be better than the hybrids'. It has no vertex terms or vibrations, its gap of Si is 1.41 eV, or 26% over the 1.12 measured at room temperature, and a start from r²SCAN made seven crystals' gaps 6 to 15% narrower.", "Si": {"valence": -0.55, "conduction": 0.86}}}, "lowest held charges as the Fermi level rises through the gap of Si": {"HSE06": ["+1", "0", "−1", "−2"], "HISS": ["+1", "0", "−1", "−2"], "TASK": ["+1", "0", "−1", "−2"], "r²SCAN": ["+1", "0", "−1", "−2"]}, "charge_transition_levels": [{"charges": "+2/+1", "eV": {"HSE06": -0.12, "HISS": -0.03, "TASK": -0.42, "r²SCAN": -0.3}, "against Si": {"under the valence edge": ["HSE06", "HISS", "TASK", "r²SCAN"]}, "in_HSE06": {"both_charges_can_be_the_lowest": true, "from the edges of Si, eV": {"over_valence": -0.12, "under_conduction": 1.25}, "from the edges of amorphous SiO₂, eV": {"over_valence": 3.85, "under_conduction": 3.62}, "from the edges of amorphous HfO₂, eV": {"over_valence": 3.09, "under_conduction": 2.46}, "at the fixed atoms of charge +2": {"vertical_level_eV": 0.03, "relaxation_energy_eV": 0.15}, "at the fixed atoms of charge +1": {"vertical_level_eV": -0.3, "relaxation_energy_eV": 0.18}, "eV in a cell of twice the area": -0.06}}, {"charges": "+1/0", "eV": {"HSE06": 0.23, "HISS": 0.55, "TASK": 0.02, "r²SCAN": 0.09}, "against Si": {"in the gap": ["HSE06", "HISS", "TASK", "r²SCAN"]}, "in_HSE06": {"both_charges_can_be_the_lowest": true, "from the edges of Si, eV": {"over_valence": 0.23, "under_conduction": 0.9}, "from the edges of amorphous SiO₂, eV": {"over_valence": 4.2, "under_conduction": 3.27}, "from the edges of amorphous HfO₂, eV": {"over_valence": 3.44, "under_conduction": 2.11}, "at the fixed atoms of charge +1": {"vertical_level_eV": 0.43}, "eV in a cell of twice the area": 0.1}}, {"charges": "0/−1", "eV": {"HSE06": 0.52, "HISS": 0.69, "TASK": 0.38, "r²SCAN": 0.36}, "against Si": {"in the gap": ["HSE06", "HISS", "TASK", "r²SCAN"]}, "in_HSE06": {"both_charges_can_be_the_lowest": true, "note": "The two charges differ in their bonds, so the distortion and any relaxation energy include that rebonding, which may have a barrier.", "from the edges of Si, eV": {"over_valence": 0.52, "under_conduction": 0.61}, "from the edges of amorphous SiO₂, eV": {"over_valence": 4.49, "under_conduction": 2.98}, "from the edges of amorphous HfO₂, eV": {"over_valence": 3.74, "under_conduction": 1.82}, "at the fixed atoms of charge 0": {"vertical_level_eV": 0.99, "relaxation_energy_eV": 0.47}, "at the fixed atoms of charge −1": {"vertical_level_eV": 0.34, "relaxation_energy_eV": 0.18}, "eV in a cell of twice the area": 0.59}}, {"charges": "−1/−2", "eV": {"HSE06": 0.95, "HISS": 1.35, "TASK": 0.84, "r²SCAN": 0.72}, "against Si": {"in the gap": ["HSE06", "HISS", "TASK", "r²SCAN"]}, "in_HSE06": {"both_charges_can_be_the_lowest": true, "note": "The two charges differ in their bonds, so the distortion and any relaxation energy include that rebonding, which may have a barrier.", "from the edges of Si, eV": {"over_valence": 0.95, "under_conduction": 0.18}, "from the edges of amorphous SiO₂, eV": {"over_valence": 4.92, "under_conduction": 2.55}, "from the edges of amorphous HfO₂, eV": {"over_valence": 4.16, "under_conduction": 1.39}, "at the fixed atoms of charge −2": {"vertical_level_eV": 0.68, "relaxation_energy_eV": 0.27}, "eV in a cell of twice the area": 1.02}}], "U = E(q+1) + E(q−1) − 2E(q), in eV, by q": {"+1": {"HSE06": 0.35, "HISS": 0.58, "TASK": 0.44, "r²SCAN": 0.39}, "0": {"HSE06": 0.29, "HISS": 0.14, "TASK": 0.36, "r²SCAN": 0.27}, "−1": {"HSE06": 0.43, "HISS": 0.65, "TASK": 0.46, "r²SCAN": 0.36}}, "charge_states": [{"charge": "+2", "formation_energy_eV": {"HSE06": 4.09, "HISS": 4.25, "r²SCAN": 4.17}, "in_HSE06": {"net_spin_moment_mu_B": 0, "atoms": [{"atom": "Si44", "bonds_angstrom": {"Si49": 2.335, "Si35": 2.355, "Si34": 2.357}, "bond_angles_degrees": [108.6, 108.6, 110.9], "iao_charge": 0.03, "iao_charge_in_the_clean_stack": 0.0}, {"atom": "Si60", "bonds_angstrom": {"Si67": 2.345, "Si51": 2.357, "Si68": 2.367}, "bond_angles_degrees": [109.9, 110.1, 110.6], "iao_charge": 0.01, "iao_charge_in_the_clean_stack": 0.0}, {"atom": "Si63", "bonds_angstrom": {"Si66": 2.342, "Si71": 2.343, "Si53": 2.346}, "bond_angles_degrees": [108.8, 110.5, 112.5], "iao_charge": 0.02, "iao_charge_in_the_clean_stack": 0.0}, {"atom": "Si47", "bonds_angstrom": {"Si55": 2.323, "Si39": 2.328, "Si36": 2.332}, "bond_angles_degrees": [114.7, 116.9, 117.1], "iao_charge": 0.18, "iao_charge_in_the_clean_stack": 0.0}], "distances_across_the_defect_angstrom": {"Si44–Si60": 3.71, "Si44–Si63": 3.79, "Si60–Si63": 3.84, "Si60–Si47": 4.12, "Si44–Si47": 4.12, "Si63–Si47": 4.19}, "largest_move_of_a_host_atom_angstrom": {"within 5 Å": 0.34, "beyond": 0.08}, "localised_orbitals": [{"eV": 0.08, "spin": "both", "filling": 0.0, "share_on_the_near_atoms": 0.64, "largest_shares": {"Si47": 0.3, "Si44": 0.14}}, {"eV": 0.29, "spin": "both", "filling": 0.0, "share_on_the_near_atoms": 0.67, "largest_shares": {"Si44": 0.17, "Si63": 0.13, "Si47": 0.11, "Si60": 0.07}}, {"eV": 0.44, "spin": "both", "filling": 0.0, "share_on_the_near_atoms": 0.65, "largest_shares": {"Si60": 0.24, "Si63": 0.18, "Si51": 0.04, "Si53": 0.04}}], "included_correction_for_periodic_images_eV": -0.32, "near_atoms_angstrom": {"Si44": [-1.38, -1.31, -1.28], "Si60": [-1.38, 1.32, 1.33], "Si63": [1.32, -1.41, 1.37], "Si47": [1.55, 1.58, -1.55], "Si34": [-0.02, -2.67, -2.64], "Si68": [0.06, 2.65, 2.66], "Si71": [2.63, 0.01, 2.69], "Si35": [-2.69, 0.07, -2.67], "Si53": [2.68, -2.71, -0.03], "Si51": [-2.72, 2.7, -0.03], "Si49": [-2.74, -2.69, 0.04], "Si67": [-2.72, -0.03, 2.71], "Si66": [-0.02, -2.72, 2.78], "Si55": [2.74, 2.76, 0.05], "Si39": [2.79, 0.0, -2.72], "Si36": [-0.06, 2.76, -2.76], "Si31": [1.34, -1.33, -3.97]}}, "change of HSE06's formation energy in a cell of twice the area, eV": 0.06}, {"charge": "+1", "formation_energy_eV": {"HSE06": 3.97, "HISS": 4.22, "r²SCAN": 3.87}, "in_HSE06": {"net_spin_moment_mu_B": 1, "atoms": [{"atom": "Si44", "bonds_angstrom": {"Si49": 2.329, "Si35": 2.379, "Si34": 2.382}, "bond_angles_degrees": [104.9, 106.6, 109.0], "iao_charge": -0.01, "iao_charge_in_the_clean_stack": 0.0}, {"atom": "Si60", "bonds_angstrom": {"Si67": 2.349, "Si51": 2.366, "Si68": 2.382}, "bond_angles_degrees": [108.1, 109.1, 110.2], "iao_charge": 0.03, "iao_charge_in_the_clean_stack": 0.0}, {"atom": "Si63", "bonds_angstrom": {"Si66": 2.343, "Si71": 2.352, "Si53": 2.353}, "bond_angles_degrees": [108.4, 109.3, 112.4], "iao_charge": 0.05, "iao_charge_in_the_clean_stack": 0.0}, {"atom": "Si47", "bonds_angstrom": {"Si55": 2.324, "Si39": 2.345, "Si36": 2.352}, "bond_angles_degrees": [109.5, 110.8, 111.8], "iao_charge": -0.05, "iao_charge_in_the_clean_stack": 0.0}], "distances_across_the_defect_angstrom": {"Si44–Si60": 3.53, "Si44–Si63": 3.64, "Si60–Si63": 3.78, "Si60–Si47": 3.85, "Si44–Si47": 3.87, "Si63–Si47": 3.94}, "largest_move_of_a_host_atom_angstrom": {"within 5 Å": 0.21, "beyond": 0.11}, "hirshfeld_spins": {"Si47": 0.46, "Si44": 0.14}, "hyperfine_couplings_MHz": [{"atom": "Si47", "isotope": "Si-29", "isotropic": -297.5, "principal_values": [-413.1, -240.0, -239.3]}, {"atom": "Si44", "isotope": "Si-29", "isotropic": -127.0, "principal_values": [-156.6, -113.3, -111.0]}, {"atom": "Si46", "isotope": "Si-29", "isotropic": -43.1, "principal_values": [-51.4, -39.7, -38.3]}, {"atom": "Si60", "isotope": "Si-29", "isotropic": 15.2, "principal_values": [10.1, 10.4, 25.1]}], "localised_orbitals": [{"eV": -0.32, "spin": "up", "filling": 1.0, "share_on_the_near_atoms": 0.51, "largest_shares": {"Si47": 0.23, "Si44": 0.07, "Si29": 0.04}}, {"eV": 0.46, "spin": "up", "filling": 0.0, "share_on_the_near_atoms": 0.67, "largest_shares": {"Si44": 0.2, "Si63": 0.16, "Si60": 0.08, "Si35": 0.04}}, {"eV": 0.53, "spin": "down", "filling": 0.0, "share_on_the_near_atoms": 0.65, "largest_shares": {"Si63": 0.26, "Si44": 0.12, "Si60": 0.06}}, {"eV": 0.58, "spin": "down", "filling": 0.0, "share_on_the_near_atoms": 0.66, "largest_shares": {"Si44": 0.21, "Si60": 0.19, "Si34": 0.04, "Si68": 0.04}}], "included_correction_for_periodic_images_eV": -0.09, "near_atoms_angstrom": {"Si44": [-1.34, -1.27, -1.17], "Si60": [-1.37, 1.27, 1.28], "Si63": [1.29, -1.42, 1.34], "Si47": [1.41, 1.44, -1.38], "Si34": [-0.03, -2.65, -2.6], "Si68": [0.06, 2.63, 2.62], "Si71": [2.62, 0.01, 2.66], "Si35": [-2.66, 0.06, -2.64], "Si53": [2.68, -2.72, -0.05], "Si51": [-2.72, 2.69, -0.05], "Si67": [-2.72, -0.04, 2.69], "Si49": [-2.74, -2.7, 0.03], "Si39": [2.77, 0.05, -2.69], "Si36": [0.0, 2.75, -2.73], "Si66": [-0.03, -2.73, 2.76], "Si55": [2.74, 2.75, 0.0], "Si31": [1.35, -1.32, -3.94]}}, "change of HSE06's formation energy in a cell of twice the area, eV": 0.13}, {"charge": "0", "formation_energy_eV": {"HSE06": 4.2, "HISS": 4.77, "r²SCAN": 3.96}, "in_HSE06": {"net_spin_moment_mu_B": 0, "atoms": [{"atom": "Si44", "bonds_angstrom": {"Si49": 2.334, "Si34": 2.358, "Si35": 2.484}, "bond_angles_degrees": [99.9, 100.3, 106.7], "iao_charge": -0.04, "iao_charge_in_the_clean_stack": 0.0}, {"atom": "Si60", "bonds_angstrom": {"Si68": 2.359, "Si51": 2.369, "Si67": 2.493}, "bond_angles_degrees": [99.4, 101.4, 109.3], "iao_charge": 0.02, "iao_charge_in_the_clean_stack": 0.0}, {"atom": "Si63", "bonds_angstrom": {"Si66": 2.357, "Si53": 2.367, "Si71": 2.476}, "bond_angles_degrees": [99.2, 100.0, 108.6], "iao_charge": 0.01, "iao_charge_in_the_clean_stack": 0.0}, {"atom": "Si47", "bonds_angstrom": {"Si55": 2.345, "Si36": 2.369, "Si39": 2.483}, "bond_angles_degrees": [99.1, 101.0, 109.0], "iao_charge": -0.06, "iao_charge_in_the_clean_stack": 0.0}], "distances_across_the_defect_angstrom": {"Si44–Si63": 2.96, "Si60–Si47": 2.99, "Si44–Si60": 3.5, "Si60–Si63": 3.52, "Si63–Si47": 3.57, "Si44–Si47": 3.6}, "largest_move_of_a_host_atom_angstrom": {"within 5 Å": 0.47, "beyond": 0.21}, "localised_orbitals": [{"eV": 0.98, "spin": "both", "filling": 0.0, "share_on_the_near_atoms": 0.65, "largest_shares": {"Si60": 0.18, "Si47": 0.15, "Si39": 0.06, "Si67": 0.05}}, {"eV": 1.02, "spin": "both", "filling": 0.0, "share_on_the_near_atoms": 0.65, "largest_shares": {"Si63": 0.18, "Si44": 0.15, "Si35": 0.06, "Si71": 0.05}}], "included_correction_for_periodic_images_eV": 0.0, "near_atoms_angstrom": {"Si60": [-1.06, 1.41, 1.04], "Si63": [1.01, -1.44, 1.05], "Si44": [-1.11, -1.41, -1.01], "Si47": [1.08, 1.44, -1.05], "Si71": [2.47, -0.06, 2.5], "Si35": [-2.54, -0.03, -2.5], "Si67": [-2.54, 0.04, 2.5], "Si39": [2.57, 0.06, -2.49], "Si68": [0.08, 2.73, 2.64], "Si34": [-0.04, -2.76, -2.62], "Si53": [2.65, -2.76, -0.04], "Si51": [-2.7, 2.73, -0.04], "Si36": [-0.03, 2.75, -2.68], "Si55": [2.7, 2.75, 0.01], "Si66": [-0.03, -2.75, 2.71], "Si49": [-2.74, -2.74, 0.01], "Si31": [1.32, -1.35, -3.88]}}, "change of HSE06's formation energy in a cell of twice the area, eV": 0.0, "higher_forms_without_the_electronic_search": {"HSE06": [{"eV_higher": 0.03, "net_spin_moment_mu_B": 2}], "r²SCAN": [{"eV_higher": 0.08, "net_spin_moment_mu_B": 0}, {"eV_higher": 0.21, "net_spin_moment_mu_B": 0}, {"eV_higher": 0.26, "net_spin_moment_mu_B": 0}]}}, {"charge": "−1", "formation_energy_eV": {"HSE06": 4.72, "HISS": 5.46, "r²SCAN": 4.32}, "in_HSE06": {"net_spin_moment_mu_B": 1, "atoms": [{"atom": "Si44", "bonds_angstrom": {"Si49": 2.347, "Si35": 2.36, "Si34": 2.408, "Si60": 2.53}, "bond_angles_degrees": [101.2, 103.1, 108.1, 109.4, 112.3, 121.5], "iao_charge": -0.04, "iao_charge_in_the_clean_stack": 0.0}, {"atom": "Si60", "bonds_angstrom": {"Si63": 2.417, "Si47": 2.499, "Si44": 2.53}, "bond_angles_degrees": [92.7, 96.1, 98.3], "iao_charge": 0.06, "iao_charge_in_the_clean_stack": 0.0}, {"atom": "Si63", "bonds_angstrom": {"Si71": 2.333, "Si66": 2.349, "Si53": 2.386, "Si60": 2.417}, "bond_angles_degrees": [104.3, 105.9, 105.9, 107.6, 109.5, 123.3], "iao_charge": -0.01, "iao_charge_in_the_clean_stack": 0.0}, {"atom": "Si47", "bonds_angstrom": {"Si55": 2.351, "Si36": 2.377, "Si39": 2.404, "Si60": 2.499}, "bond_angles_degrees": [103.0, 104.8, 106.0, 109.2, 110.7, 122.6], "iao_charge": -0.04, "iao_charge_in_the_clean_stack": 0.0}, {"atom": "Si51", "bonds_angstrom": {"Si43": 2.323, "Si57": 2.335, "Si42": 2.353}, "bond_angles_degrees": [108.2, 109.3, 113.1], "iao_charge": -0.05, "iao_charge_in_the_clean_stack": 0.0}, {"atom": "Si67", "bonds_angstrom": {"Si59": 2.344, "Si76": 2.383, "Si75": 2.42}, "bond_angles_degrees": [99.4, 99.8, 106.7], "iao_charge": -0.15, "iao_charge_in_the_clean_stack": 0.01}, {"atom": "Si68", "bonds_angstrom": {"Si61": 2.334, "Si79": 2.397, "Si74": 2.421}, "bond_angles_degrees": [96.3, 102.1, 108.6], "iao_charge": -0.08, "iao_charge_in_the_clean_stack": 0.0}], "distances_across_the_defect_angstrom": {"Si60–Si63": 2.42, "Si60–Si47": 2.5, "Si44–Si60": 2.53, "Si44–Si47": 3.64, "Si44–Si63": 3.68, "Si63–Si47": 3.72}, "new_bonds_angstrom": {"Si44–Si60": 2.53, "Si47–Si60": 2.5, "Si60–Si63": 2.42}, "broken_bonds_angstrom": {"Si51–Si60": 3.49, "Si60–Si67": 2.92, "Si60–Si68": 2.76}, "largest_move_of_a_host_atom_angstrom": {"within 5 Å": 1.65, "beyond": 0.33}, "hirshfeld_spins": {"Si51": 0.44}, "hyperfine_couplings_MHz": [{"atom": "Si51", "isotope": "Si-29", "isotropic": -297.8, "principal_values": [-412.2, -241.1, -240.1]}, {"atom": "Si67", "isotope": "Si-29", "isotropic": -86.1, "principal_values": [-95.0, -82.7, -80.5]}, {"atom": "Si33", "isotope": "Si-29", "isotropic": -32.8, "principal_values": [-42.9, -28.3, -27.3]}, {"atom": "Si63", "isotope": "Si-29", "isotropic": -18.9, "principal_values": [-29.0, -13.9, -13.8]}], "localised_orbitals": [{"eV": 0.37, "spin": "up", "filling": 1.0, "share_on_the_near_atoms": 0.46, "largest_shares": {"Si51": 0.19, "Si67": 0.11, "Si76": 0.04, "Si60": 0.03}}, {"eV": 1.33, "spin": "down", "filling": 0.0, "share_on_the_near_atoms": 0.5, "largest_shares": {"Si51": 0.29, "Si67": 0.06, "Si42": 0.04}}, {"eV": 1.53, "spin": "up", "filling": 0.0, "share_on_the_near_atoms": 0.58, "largest_shares": {"Si60": 0.16, "Si68": 0.09, "Si67": 0.07, "Si44": 0.06}}, {"eV": 1.57, "spin": "down", "filling": 0.0, "share_on_the_near_atoms": 0.57, "largest_shares": {"Si60": 0.15, "Si68": 0.07, "Si51": 0.07, "Si67": 0.06}}], "included_correction_for_periodic_images_eV": -0.07, "near_atoms_angstrom": {"Si60": [-0.28, 0.39, 0.57], "Si44": [-1.4, -1.14, -1.11], "Si47": [1.21, 1.4, -1.16], "Si63": [1.25, -1.27, 1.43], "Si68": [0.1, 2.43, 2.38], "Si67": [-2.51, 0.02, 2.43], "Si34": [-0.12, -2.59, -2.54], "Si39": [2.64, 0.08, -2.57], "Si53": [2.61, -2.65, 0.04], "Si35": [-2.75, 0.06, -2.64], "Si36": [-0.04, 2.75, -2.66], "Si49": [-2.76, -2.68, 0.01], "Si55": [2.73, 2.76, 0.01], "Si71": [2.74, -0.04, 2.75], "Si66": [0.03, -2.74, 2.79], "Si51": [-2.8, 2.74, -0.02], "Si31": [1.29, -1.3, -3.88], "Si76": [-1.35, -1.3, 4.04], "Si79": [1.4, 1.35, 4.07], "Si42": [-1.39, 4.12, -1.3], "Si61": [1.4, 4.09, 1.38], "Si59": [-4.09, -1.38, 1.42], "Si43": [-4.15, 1.36, -1.32], "Si74": [-1.29, 3.93, 3.68], "Si75": [-3.95, 1.28, 3.91], "Si57": [-4.18, 4.07, 1.31]}}, "change of HSE06's formation energy in a cell of twice the area, eV": 0.07, "higher_forms_without_the_electronic_search": {"HSE06": [{"eV_higher": 0.08, "net_spin_moment_mu_B": 1}], "r²SCAN": [{"eV_higher": 0.07, "net_spin_moment_mu_B": 1}, {"eV_higher": 0.15, "net_spin_moment_mu_B": 1}, {"eV_higher": 0.2, "net_spin_moment_mu_B": 1}, {"eV_higher": 0.21, "net_spin_moment_mu_B": 3}, {"eV_higher": 0.28, "net_spin_moment_mu_B": 1}, {"eV_higher": 0.46, "net_spin_moment_mu_B": 1, "new_bonds_angstrom": {"Si47–Si60": 2.63}, "broken_bonds_angstrom": {"Si36–Si47": 2.75, "Si39–Si47": 2.72, "Si47–Si55": 2.72}}]}}, {"charge": "−2", "formation_energy_eV": {"HSE06": 5.67, "HISS": 6.8, "r²SCAN": 5.04}, "in_HSE06": {"net_spin_moment_mu_B": 0, "atoms": [{"atom": "Si44", "bonds_angstrom": {"Si49": 2.35, "Si35": 2.357, "Si34": 2.413, "Si60": 2.61}, "bond_angles_degrees": [99.1, 102.5, 107.2, 107.6, 107.9, 130.9], "iao_charge": -0.09, "iao_charge_in_the_clean_stack": 0.0}, {"atom": "Si60", "bonds_angstrom": {"Si44": 2.61, "Si68": 2.635, "Si67": 2.636}, "bond_angles_degrees": [84.6, 95.8, 178.5], "iao_charge": 0.12, "iao_charge_in_the_clean_stack": 0.0}, {"atom": "Si63", "bonds_angstrom": {"Si71": 2.343, "Si66": 2.351, "Si53": 2.438}, "bond_angles_degrees": [101.0, 101.1, 107.0], "iao_charge": -0.1, "iao_charge_in_the_clean_stack": 0.0}, {"atom": "Si47", "bonds_angstrom": {"Si55": 2.362, "Si36": 2.375, "Si39": 2.419}, "bond_angles_degrees": [99.6, 103.0, 108.0], "iao_charge": -0.1, "iao_charge_in_the_clean_stack": 0.0}, {"atom": "Si51", "bonds_angstrom": {"Si43": 2.345, "Si42": 2.36, "Si57": 2.432}, "bond_angles_degrees": [98.7, 100.6, 109.7], "iao_charge": -0.12, "iao_charge_in_the_clean_stack": 0.0}], "distances_across_the_defect_angstrom": {"Si44–Si60": 2.61, "Si60–Si63": 2.64, "Si60–Si47": 2.64, "Si44–Si47": 3.55, "Si44–Si63": 3.57, "Si63–Si47": 3.59}, "new_bonds_angstrom": {"Si44–Si60": 2.61}, "broken_bonds_angstrom": {"Si51–Si60": 2.73}, "largest_move_of_a_host_atom_angstrom": {"within 5 Å": 1.21, "beyond": 0.28}, "localised_orbitals": [{"eV": 0.5, "spin": "both", "filling": 1.0, "share_on_the_near_atoms": 0.6, "largest_shares": {"Si44": 0.11, "Si47": 0.1, "Si67": 0.1, "Si68": 0.1}}, {"eV": 0.72, "spin": "both", "filling": 1.0, "share_on_the_near_atoms": 0.57, "largest_shares": {"Si51": 0.14, "Si63": 0.11, "Si60": 0.06, "Si67": 0.05}}, {"eV": 1.91, "spin": "both", "filling": 0.0, "share_on_the_near_atoms": 0.53, "largest_shares": {"Si60": 0.12, "Si51": 0.06, "Si47": 0.05, "Si44": 0.05}}], "included_correction_for_periodic_images_eV": -0.27, "near_atoms_angstrom": {"Si60": [-0.66, 0.65, 0.68], "Si44": [-1.42, -1.09, -1.11], "Si47": [1.12, 1.4, -1.13], "Si63": [1.13, -1.16, 1.39], "Si68": [0.08, 2.45, 2.46], "Si67": [-2.47, -0.02, 2.48], "Si51": [-2.53, 2.51, -0.02], "Si34": [-0.14, -2.57, -2.52], "Si39": [2.6, 0.1, -2.53], "Si53": [2.58, -2.62, 0.07], "Si71": [2.71, -0.05, 2.72], "Si49": [-2.75, -2.68, -0.02], "Si55": [2.7, 2.74, -0.01], "Si35": [-2.78, 0.04, -2.67], "Si36": [-0.04, 2.77, -2.69], "Si66": [0.05, -2.73, 2.77], "Si31": [1.28, -1.3, -3.87], "Si42": [-1.4, 4.11, -1.33], "Si43": [-4.12, 1.39, -1.33], "Si57": [-4.03, 3.94, 1.25]}}, "change of HSE06's formation energy in a cell of twice the area, eV": 0.14, "higher_forms_without_the_electronic_search": {"HSE06": [{"eV_higher": 0.08, "net_spin_moment_mu_B": 0, "broken_bonds_angstrom": {"Si53–Si63": 2.7, "Si63–Si66": 2.67}}], "r²SCAN": [{"eV_higher": 0.09, "net_spin_moment_mu_B": 0, "broken_bonds_angstrom": {"Si53–Si63": 2.71, "Si63–Si66": 2.69}}, {"eV_higher": 0.26, "net_spin_moment_mu_B": 0, "new_bonds_angstrom": {"Si44–Si60": 2.63}}, {"eV_higher": 0.44, "net_spin_moment_mu_B": 0, "new_bonds_angstrom": {"Si47–Si60": 2.61}, "broken_bonds_angstrom": {"Si36–Si47": 2.67, "Si47–Si55": 2.7}}]}}], "charges_tried_and_not_held": {"HSE06": {"−3": "the charge or a change of bonds went elsewhere in the stack"}, "r²SCAN": {"+3": "a hole lay in the stack's own filled states, wholly or in part", "−3": "the charge or a change of bonds went elsewhere in the stack", "−4": "the charge or a change of bonds went elsewhere in the stack"}}, "agreement_of_the_functionals": {"formation_energies_of_one_sign": "5 of 5"}, "run_times": ["r²SCAN relaxation in our DFT code, 42 runs (288 to 289 atoms): 156 to 2,857 s each on 16 vCPUs (AMD EPYC, Intel Xeon, Intel Xeon 6975P-C).", "search of the defect's forms with the learned potential PET-MAD, 2 runs (288 atoms): 491 to 591 s each on 16 vCPUs (AMD EPYC).", "r²SCAN single point with a search for lower states in our DFT code (289 atoms): 184 s on 32 vCPUs (AMD EPYC).", "r²SCAN rough single points on the proposed forms in our DFT code, 5 runs (288 atoms): 199 to 384 s each on 16 vCPUs (Intel Xeon, Intel Xeon 6975P-C).", "relaxations with a learned potential, and not DFT, 10 runs (288 atoms): 6 to 13 s each on one shared H100.", "r²SCAN relaxation in our DFT code, 35 runs (288 to 289 atoms): 15 to 53 s each on one H100.", "r²SCAN single point with a search for lower states in our DFT code, 5 runs (288 atoms): 19 to 44 s each on one H100.", "HSE06 relaxation in our DFT code (289 atoms): 481 s on 32 vCPUs (AMD EPYC).", "HSE06 single point with a search for lower states in our DFT code, 13 runs (288 to 289 atoms): 65 to 346 s each on one H100.", "HSE06 relaxation in our DFT code, 16 runs (288 to 577 atoms): 23 to 257 s each on one H100.", "HISS single point with a search for lower states in our DFT code, 5 runs (288 atoms): 87 to 112 s each on one H100.", "HISS single point with a search for lower states in our DFT code (289 atoms): 100 s on one H200.", "TASK single point with a search for lower states in our DFT code, 5 runs (288 atoms): 19 to 39 s each on one H100.", "TASK single point with a search for lower states in our DFT code (289 atoms): 215 s on 32 vCPUs (AMD EPYC).", "HSE06 relaxation in our DFT code (578 atoms): 81 s on one H200."]}